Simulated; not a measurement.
{"formula": "PtGaAl4", "space_group": "I4_1/amd", "property": "Bader charges", "method": {"name": "r²SCAN, with Bader's analysis of the density", "program": "our DFT code", "known_error": "In our tests on over 100 crystals, our DFT code's and VASP's mean charges of an element differed by 0.01 e in the median, and by about 0.3 e at most, in perchlorates, where our DFT code's match a calculation with all the electrons."}, "notes": ["A Bader charge is not an oxidation state: in a salt it's usually smaller, and in an alloy it also counts how the atoms share the space.", "Our own script averages the atoms' charges, and gives any maximum of the density on a bond between two like atoms of a non-metal or metalloid to those atoms.", "Electrons between the atoms, as in an electride, count as an atom's unless the density has a maximum there.", "The values leave out spin–orbit coupling."], "values": {"mean_charges_e": {"Pt": -4.49, "Ga": -2.61, "Al": 1.77}, "mean_basin_volumes_Å3": {"Pt": 40.4, "Ga": 31.4, "Al": 8.4}}, "structure": {"origin_choice": 2, "cell": {"a": 5.952, "c": 11.906}, "sites": [["Pt", "4a", 0, 0.75, 0.125], ["Ga", "4b", 0, 0.25, 0.375], ["Al", "16f", 0.2378, 0, 0]], "relaxed_in": "r²SCAN", "starting_structure": "a calculated one from the Alexandria database"}, "ground_state": {"method": "r²SCAN", "program": "our DFT code", "energy_above_hull_meV_per_atom": 0, "magnetic_order": "none"}, "notes_on_the_results": {"notes": ["The remaining notes are on the crystal's structure and ground state.", "The crystal's relaxation began in space group Imma with 12 atoms in the primitive cell, and ended within 0.03 Å of the higher symmetry of space group I4_1/amd."]}, "run_times": {"this_property": ["Our DFT code, r²SCAN single point with Bader charges (12 atoms, 432 k-points): 11 s on 16 vCPUs (AMD EPYC)."]}}